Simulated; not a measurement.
{"formula": "Nb3VRu", "space_group": "C2/m", "property": "optical response and colour of a metal", "method": {"name": "r²SCAN", "program": "dft", "known_error": "In our tests on 21 metals, its reflectance near 633 nm missed the measured one by 4 percentage points in the median, but by 19 to 28 in copper, TiN and AuAl₂, and in an earlier test by 38 in VN."}, "notes": ["The spectrum is that of independent particles, without local fields or spin–orbit coupling. The free electrons' damping isn't calculated, but taken as 0.1 eV. The transitions between bands are smeared by 0.1 eV, and their lifetimes, which would smooth peaks and dips, are left out.", "A reflectance is a flat surface's at normal incidence, and the colour is that of its mirror reflection in daylight. They and ε are means over polarisations. The film is free-standing and has that mean ε, and the sunlight is AM1.5G. The sphere is far smaller than the wavelength, and a value for a range is a mean over photon energy.", "The lowest plasmon is taken as the first energy at which ε₁ rises through zero with an ε₂ under 2, or under 5 if that zero is sharp. The strongest peak of energy loss can lie far higher. Over 8 eV ε₁ often grazes zero, so the plasmon can be many eV wide, and another zero could have counted. Its energy hasn't been tested against measurement."], "structure": {"cell": {"a": 10.151, "b": 3.16, "c": 10.059, "beta": 90.4}, "sites": [["Nb", "4i", 0.145, 0, 0.0484], ["Nb", "4i", 0.2508, 0, 0.7499], ["Nb", "4i", 0.3551, 0, 0.4496], ["V", "4i", 0.4521, 0, 0.1529], ["Ru", "4i", 0.0491, 0, 0.3474]], "relaxed_in": "r²SCAN", "starting_structure": "a calculated one from the Alexandria database"}, "values": {"unscreened_plasma_energy_of_free_electrons_eV": 5.12, "least_unscreened_plasma_energy_over_polarisations_eV": 4.34, "polarisation_of_plasmon_and_onset": "in the direction in which the crystal conducts best", "lowest_plasmon_eV": 10.93, "interband_onset_eV": null, "reflectance_percent": {"450 nm": 59, "550 nm": 62, "633 nm": 65, "650 nm": 65}, "permittivity_at_633_nm": {"ε1": -6.5, "ε2": 33}, "interband_ε2": {"0.5 eV": 120, "0.75 eV": 66, "1 eV": 53, "1.25 eV": 45, "1.5 eV": 40, "2 eV": 32, "3 eV": 22, "5 eV": 15}, "plasmonic_quality_−ε1/ε2_at_633_nm": 0.2, "colour_CIELAB": {"L*": 83, "a*": 0, "b*": 3, "C*": 4}, "sunlight_absorbed_by_an_opaque_piece_percent": 33, "daylight_through_a_10_nm_film_percent": 14, "width_of_hyperbolic_range_eV": 0.0, "absorption_of_a_small_sphere_in_water_um2_per_um3": {"400 to 700 nm": 10, "700 to 1350 nm": 3.3}, "mean_interband_ε2_from_800_to_2500_nm": 58}, "ground_state": {"method": "r²SCAN", "program": "dft", "energy_above_hull_meV_per_atom": 66, "magnetic_order": "none"}, "notes_on_the_results": {"notes": ["The free electrons' plasma energy is 5.12 eV (6.1 along b, 4.8 at 42° from a and 4.3 at 42° from c). The plasmon is given for light polarised in the direction in which the crystal conducts best. With the transitions between bands, the lowest plasmon lies at 10.93 eV, where that polarisation's ε₁ rises through zero and ε₂, with the free electrons' part, is 1.3.", "For light polarised in the direction in which the crystal conducts best, the ε₂ of the transitions between bands is already over 1 at 0.3 eV, the lowest energy that is looked at, so no onset is given. A clear window, in which it stays under 1 just above the plasmon, is looked for only where the plasmon lies under 5 eV.", "At 633 nm, depending on the polarisation, the reflectance runs from 63 to 66%, a contrast of 3 points.", "The absorption of a small sphere of it in water has no strong, clear peak between 0.5 and 5 eV, but rises to 34 μm² per μm³ by 5 eV. The sphere's plasmon needs ε₁ near −3.5 and a small ε₂."]}, "run_times": {"this_property": ["r²SCAN single point with independent-particle optics (10 atoms, 450 k-points, 225-point k-mesh for the optics, 170 bands, k·p interpolation between the k-points): 63 s on 16 vCPUs (AMD EPYC)."]}}